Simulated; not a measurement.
{"formula": "InVO4", "space_group": "C2/m", "property": "surface energy and band edges", "of": {"face": "(0 1 0)", "termination": "2 O (out of 6 O), with In at 0.30 Å, half a plane of V at 0.91 Å, 4 O (out of 6 O) at 1.84 Å and In2V2O4 at 3.25 Å beneath it as cut"}, "method": {"name": "r²SCAN on a slab, with HSE06 for the band edges that are marked so", "program": "dft", "known_error": "In our tests on ten faces, ionisation energies were on average 0.4 eV off in HSE06 and 0.8 in r²SCAN, and up to 1.1 and 1.7 too low (MgO), and seven faces' affinities 0.3 and 0.4 eV off on average, and up to 0.9 and 1.2; the surface energy is untested."}, "notes": ["The cut isn't flat, but goes round some atoms.", "The cut breaks 11.4 In–O (2.19 to 2.26 Å) bonds per nm², for the two new faces together.", "The slab is bare and stoichiometric. A learned potential (PET-OMat) chose its cut and starting positions, from which r²SCAN relaxed it, with its middle held. A reconstruction may have been missed.", "The remaining notes are on the crystal's structure and ground state.", "A real form can lie above another if it is made at high pressure or temperature. DFT can also misrank two forms, as r²SCAN puts rutile above anatase, and hcp Co above bcc.", "In our tests on thirteen oxides of pentavalent V, the gap in r²SCAN was from 13% narrower than the measured one to 30% wider, and more often wider."], "structure": {"cell": {"a": 10.305, "b": 9.43, "c": 7.059, "beta": 104.82}, "sites": [["In", "4g", 0, 0.1875, 0], ["In", "4i", 0.2111, 0, 0.3684], ["V", "4h", 0, 0.252, 0.5], ["V", "4i", 0.2732, 0, 0.9051], ["O", "4i", 0.1412, 0, 0.0388], ["O", "4i", 0.2067, 0, 0.6622], ["O", "8j", 0.048, 0.1554, 0.313], ["O", "8j", 0.1324, 0.3498, 0.6078], ["O", "8j", 0.1402, 0.3512, 0.0269]], "relaxed_in": "r²SCAN", "starting_structure": "a calculated one from the Materials Project", "slab": {"atoms": 120, "thickness_A": 23.6, "surface_cell": {"a": 7.06, "b": 10.3, "gamma": 75.2}}}, "values": {"surface_energy_J_per_m2": 0.65, "ionisation_energy_eV": 7.25, "electron_affinity_eV": 3.9, "ionisation_energy_hse06_eV": 8.01, "electron_affinity_hse06_eV": 3.48, "gap_at_face_eV": 3.35, "tensile_surface_stress_averaged_over_directions_N_per_m": 1.3, "outer_atoms_move_out_from_slab_middle_A": {"O": 0.04}}, "ground_state": {"method": "r²SCAN", "program": "dft", "energy_above_hull_meV_per_atom": 24, "magnetic_order": "none"}, "notes_on_the_results": {"notes": ["The remaining notes are on the crystal's structure and ground state.", "The crystal lies 24 meV per atom above another structure of this formula, a measured one (COD 2106117) in space group Cmcm."]}, "run_times": {"this_property": ["The learned potential PET-OMat, first guess at the structure, which DFT may not use (24 atoms): 10 s on 4 vCPUs (AMD EPYC).", "The learned potential PET-OMat, screening and relaxations of candidate slabs, 4 runs: from 2.5 min (at most 128 atoms, 1 face) to 10 min (at most 128 atoms, 12 faces) on 16 vCPUs (AMD EPYC), summing to 25 min.", "r²SCAN relaxation in a fixed cell, 6 runs (cell with vacuum): from 20 s (48 atoms, 9 k-points, 5 steps) to 83 s (120 atoms, 6 k-points, 4 steps) on 16 vCPUs, summing to 3.9 min.", "r²SCAN single point, 8 runs (cell with vacuum): from 13 s (48 atoms, 9 k-points) to 42 s (120 atoms, 6 k-points) on 16 vCPUs (AMD EPYC), summing to 3.1 min.", "r²SCAN single point, 5 runs: from 11 s (24 atoms, 36 k-points) to 43 s (48 atoms, 4 k-points, cell with vacuum) on 4 vCPUs, summing to 1.9 min.", "r²SCAN single point with band energies, 3 runs (cell with vacuum): from 43 s (72 atoms, 9 k-points, bands at 20 k-points) to 87 s (120 atoms, 6 k-points, bands at 17 k-points) on 16 vCPUs (AMD EPYC), summing to 2.9 min.", "r²SCAN single point with band energies, 2 runs (24 atoms, bands at 1 k-point): 9 s (18 k-points) and 15 s (3×3×3 k-mesh) on 4 vCPUs.", "HSE06 single point with band energies (24 atoms, 18 k-points, bands at 3 k-points): 19 s on 16 vCPUs (AMD EPYC).", "HSE06 single point, 3 runs (4 k-points, cell with vacuum): from 9.2 min (48 atoms) to 47 min (72 atoms) on 16 vCPUs (AMD EPYC), summing to 66 min.", "Together these used 27 vCPU-hours.", "These runs were for 3 cuts of its faces together."]}}